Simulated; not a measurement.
{"formula": "La2MgRu", "space_group": "Cmcm", "property": "Bader charges", "method": {"name": "r²SCAN+rVV10, with Bader's analysis of the density", "program": "our DFT code", "known_error": "In our tests on over 100 crystals, our DFT code's and VASP's mean charges of an element differed by 0.01 e in the median, and by about 0.3 e at most, in perchlorates, where our DFT code's match a calculation with all the electrons."}, "notes": ["A Bader charge is not an oxidation state: in a salt it's usually smaller, and in an alloy it also counts how the atoms share the space.", "Our own script averages the atoms' charges, and gives any maximum of the density on a bond between two like atoms of a non-metal or metalloid to those atoms.", "Electrons between the atoms, as in an electride, count as an atom's unless the density has a maximum there."], "values": {"mean_charges_e": {"La": 0.99, "Mg": 0.14, "Ru": -2.13}, "mean_basin_volumes_Å3": {"La": 28.0, "Mg": 27.1, "Ru": 33.6}}, "structure": {"cell": {"a": 4.073, "b": 15.84, "c": 7.228}, "sites": [["La", "8f", 0, 0.1512, -0.0002], ["Mg", "4c", 0, 0.5113, 0.25], ["Ru", "4c", 0, 0.683, 0.25]], "relaxed_in": "r²SCAN+rVV10", "starting_structure": "a calculated one from the Alexandria database"}, "ground_state": {"method": "r²SCAN+rVV10", "program": "our DFT code", "energy_above_hull_meV_per_atom": 81, "magnetic_order": "none"}, "run_times": {"this_property": ["Our DFT code, r²SCAN+rVV10 single point with Bader charges (8 atoms, 400 k-points): 15 s on 16 vCPUs (AMD EPYC)."]}}